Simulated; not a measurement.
{"formula": "Mg2In2Se5", "space_group": "P-3m1", "property": "large polarons", "method": {"name": "r²SCAN+rVV10, by Fröhlich's model and Feynman's solution of it, from the band masses, the Born charges and the vibrations at Γ, with the response to a field in r²SCAN", "program": "dft", "known_error": "In our tests on six simple semiconductors and halides, the electrons' coupling lay within 20% of the value that follows from measurements in five (listed by Devreese, arXiv:cond-mat/0004497) and was half of it in CuCl (whose measured phonon we took from memory), and holes, edges of d or f bands and compounds of Pb, Bi or Po weren't tested."}, "notes": ["Spin–orbit coupling is left out. Where an edge is made of the levels of In or Se, other than s levels, it can change that carrier's mass severalfold, and the other values change with the mass.", "Masses are in electron masses, at the polar phonons' energy from each band edge, and α is the Fröhlich coupling. The model leaves out short-range forces, which can trap a carrier whatever its α."], "caution": "Some of these results are doubtful; see the notes after them.", "values": {"electron_frohlich_coupling": 0.668, "electron_polaron_binding_meV": 18, "electron_polaron_mass_m_e": 0.16, "hole_frohlich_coupling": null, "hole_polaron_binding_meV": null, "hole_polaron_mass_m_e": null, "mean_longitudinal_polar_phonon_meV": 26}, "structure": {"cell": {"a": 4.021, "c": 16.431}, "sites": [["Mg", "2d", "1/3", "2/3", 0.0957], ["In", "2d", "1/3", "2/3", 0.6714], ["Se", "1a", 0, 0, 0], ["Se", "2d", "1/3", "2/3", 0.404], ["Se", "2d", "1/3", "2/3", 0.8233]], "relaxed_in": "r²SCAN+rVV10", "starting_structure": "a calculated one, made by putting other elements into a structure from the Materials Project or the Crystallography Open Database and relaxing it with the learned potential PET-OMat"}, "ground_state": {"method": "r²SCAN+rVV10", "program": "dft", "energy_above_hull_meV_per_atom": 11, "magnetic_order": "none"}, "notes_on_the_results": {"notes": ["ε∞ is 6.30 and ε₀ is 12.0, and 1/ε∞ − 1/ε₀, as a mean over directions, is 0.0743. The longitudinal polar modes that screen most lie between 11 and 36 meV. One mean stands for them only roughly.", "Electrons, at Γ: the conductivity mass is 0.14, and α uses ⟨√m⟩² = 0.14. Summed over the polar modes, α is 0.67, and with a mean phonon of 26 meV the length √(ħ/2mω) is 31.8 Å. The polaron is bound by 17.6 meV, and its mass is 0.16.", "Holes, at Γ: the conductivity mass is 1.7, and α uses ⟨√m⟩² = 3.7, over 2 bands. Summed over the polar modes, α is 3.12, and with a mean phonon of 27 meV the length √(ħ/2mω) is 6.2 Å. The polaron is bound by 86.5 meV, and its mass is 2.5. With the band's anisotropy, the coupling is taken to add to the polaron's mass as α = 2.11 would in a round band. The bands' mixing, which is left out, would make the polaron heavier. By direction and band, the masses run from about 0.21 to 130 or more, so one mass stands for them only roughly. None of these numbers for the holes counts as a value, since in some directions their band turns back short of the energy at which its mass is fitted, which can make the conductivity mass several times too light.", "With so narrow a calculated gap, ε∞ and a light band's mass can be far off, and the polarons' values with them.", "The remaining notes are on the crystal's structure and ground state.", "At its size, the gap in r²SCAN+rVV10 is typically 20 to 40% too narrow, by our tests, and can be under half the real one."]}, "run_times": {"this_property": ["r²SCAN+rVV10 finite-difference Γ-point phonons with their ground state (9 atoms, 144 k-points): 49 s on 16 vCPUs (AMD EPYC).", "r²SCAN DFPT permittivity and Born charges with their ground state (9 atoms, 144 k-points, 288-point k-mesh for the density and further k-points of its own for the field's response): 2.7 min on 4 vCPUs (AMD EPYC 9R45).", "r²SCAN+rVV10 single point with band energies (9 atoms, 72 k-points, bands at 56 k-points): 49 s on 4 vCPUs (Intel Xeon).", "Together these used 27 vCPU-minutes."]}}